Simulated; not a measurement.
{"series": "on amorphous InGaZnO₄ with 6.9 OH per nm²: MCl₃ binds at O–H and loses Cl as HCl", "what_changes": "the central atom M", "about": "These values are gathered from the members' own records, and the series may have further members that aren't given here. A pair of members is compared in the methods that have both. The methods disagree on it if two put it in opposite orders, each by more than any stated margin, and it's otherwise too close to tell if one is within that margin. Signs are counted likewise. A percentage is null where the mean size is within the margin. Agreement between methods doesn't show that they're right.", "quantities": [{"quantity": "the barrier from the lowest earlier minimum on the surface to the saddle, in eV", "methods_and_checks": ["Plane-wave PAW DFT on slabs in VASP 6.6.1, with no zero-point terms. A learned potential proposed the structures, r²SCAN+rVV10 converged them, and any other method is a single point on those. This sort of step missed our check against measurements. Against 4 measured apparent activation energies, of silanes with silica's OH and of water with Al–CH₃, with zero-point terms added, r²SCAN+rVV10 was off by 0.27 eV on average (31% of their mean size), and too low in 2. On the same structures the error was 0.26 eV (30%) in HSE06-D3(BJ), 0.28 eV (33%) in rev-vdW-DF2, 0.48 eV (56%) in RPBE. Of 5 differences over 0.3 eV between those cases, r²SCAN+rVV10 had the right sign in 3, and was off by 0.45 eV (55%) on average. One reference was measured in supercritical CO₂, and one is our slope through two measured rates. No barrier of a metal precursor, or on a nitride, was checked. As a rough test of energies, one molecule's ligand exchanges in r²SCAN+rVV10 released this share of a whole cycle's measured heat, which includes the film's condensation: 72% for Al₂O₃. These checks, and any counts of repeated searches, are from calculations in our DFT code, another code. On our DFT code's structures for 81 cases, VASP's barriers and energies differed from that code's by a mean 0.016 eV in r²SCAN+rVV10 (1.4% of their mean size), by 0.009 eV or less in HSE06-D3(BJ) and RPBE (under 1%), and by 0.031 eV in rev-vdW-DF2 (3%). In the 38 quickest of 64 cases that were repeated whole, r²SCAN+rVV10's values differed by a median 0.013 eV (1%). But three of those searches ended with another path or site, and had values up to fourfold, or 1.5 eV, apart. RPBE has no dispersion term, so can put a state that dispersion binds, as it does a large adsorbed molecule, far too high. The methods' agreement is therefore also counted without it."], "members": [{"member": "Al (monomer)", "note": "Its own record lists a doubt. It lies at whichever site of one amorphous patch its own search chose, so a difference from another member can be that of their sites. Its saddle is very loose, or another motion's.", "r²SCAN+rVV10": 1.0, "HSE06-D3(BJ)": 0.82, "rev-vdW-DF2": 0.76, "RPBE": 0.08}, {"member": "B", "note": "Only a part of the step has a saddle."}, {"member": "Ga (monomer)", "note": "It lies at whichever site of one amorphous patch its own search chose, so a difference from another member can be that of their sites.", "r²SCAN+rVV10": 1.25, "HSE06-D3(BJ)": 1.18, "rev-vdW-DF2": 1.15, "RPBE": 1.21}, {"member": "In (monomer)", "note": "Its own record lists a doubt. A deeper minimum, in which a bond had already parted, isn't counted. It lies at whichever site of one amorphous patch its own search chose, so a difference from another member can be that of their sites.", "r²SCAN+rVV10": 1.44, "HSE06-D3(BJ)": 1.37, "rev-vdW-DF2": 1.25, "RPBE": 1.06}], "agreement": {"margin": 0.03, "all methods but RPBE": {"on_each_member's_sign": {"agree": 3, "disagree": 0}, "on_each_pair's_order": {"agree": 3, "disagree": 0}}, "all methods": {"on_each_member's_sign": {"agree": 3, "disagree": 0}, "on_each_pair's_order": {"agree": 2, "disagree": 1}}, "HSE06-D3(BJ) against r²SCAN+rVV10": {"on_each_member's_sign": {"agree": 3, "disagree": 0}, "on_each_pair's_order": {"agree": 3, "disagree": 0}, "mean_difference": -0.107, "mean_absolute_difference_as_percent_of_the_mean_size": 8.7, "mean_absolute_difference_in_changes_between_members_as_percent_of_their_mean_size": 25.0}, "rev-vdW-DF2 against r²SCAN+rVV10": {"on_each_member's_sign": {"agree": 3, "disagree": 0}, "on_each_pair's_order": {"agree": 3, "disagree": 0}, "mean_difference": -0.177, "mean_absolute_difference_as_percent_of_the_mean_size": 14.4, "mean_absolute_difference_in_changes_between_members_as_percent_of_their_mean_size": 31.8}, "RPBE against r²SCAN+rVV10": {"on_each_member's_sign": {"agree": 3, "disagree": 0}, "on_each_pair's_order": {"agree": 2, "disagree": 1}, "mean_difference": -0.447, "mean_absolute_difference_as_percent_of_the_mean_size": 36.3, "mean_absolute_difference_in_changes_between_members_as_percent_of_their_mean_size": 200.0}}}, {"quantity": "the largest rise on the whole way from the reactants to the products, any desorption included, in eV", "methods_and_checks": ["Plane-wave PAW DFT on slabs in VASP 6.6.1, with no zero-point terms. A learned potential proposed the structures, r²SCAN+rVV10 converged them, and any other method is a single point on those. This sort of step missed our check against measurements. Against 4 measured apparent activation energies, of silanes with silica's OH and of water with Al–CH₃, with zero-point terms added, r²SCAN+rVV10 was off by 0.27 eV on average (31% of their mean size), and too low in 2. On the same structures the error was 0.26 eV (30%) in HSE06-D3(BJ), 0.28 eV (33%) in rev-vdW-DF2, 0.48 eV (56%) in RPBE. Of 5 differences over 0.3 eV between those cases, r²SCAN+rVV10 had the right sign in 3, and was off by 0.45 eV (55%) on average. One reference was measured in supercritical CO₂, and one is our slope through two measured rates. No barrier of a metal precursor, or on a nitride, was checked. As a rough test of energies, one molecule's ligand exchanges in r²SCAN+rVV10 released this share of a whole cycle's measured heat, which includes the film's condensation: 72% for Al₂O₃. These checks, and any counts of repeated searches, are from calculations in our DFT code, another code. On our DFT code's structures for 81 cases, VASP's barriers and energies differed from that code's by a mean 0.016 eV in r²SCAN+rVV10 (1.4% of their mean size), by 0.009 eV or less in HSE06-D3(BJ) and RPBE (under 1%), and by 0.031 eV in rev-vdW-DF2 (3%). In the 38 quickest of 64 cases that were repeated whole, r²SCAN+rVV10's values differed by a median 0.013 eV (1%). But three of those searches ended with another path or site, and had values up to fourfold, or 1.5 eV, apart. RPBE has no dispersion term, so can put a state that dispersion binds, as it does a large adsorbed molecule, far too high. The methods' agreement is therefore also counted without it."], "members": [{"member": "Al (monomer)", "note": "Its own record lists a doubt. It lies at whichever site of one amorphous patch its own search chose, so a difference from another member can be that of their sites.", "r²SCAN+rVV10": 1.2, "HSE06-D3(BJ)": 0.97, "rev-vdW-DF2": 0.85, "RPBE": 0.08}, {"member": "B", "note": "Its own record lists a doubt. It lies at whichever site of one amorphous patch its own search chose, so a difference from another member can be that of their sites.", "r²SCAN+rVV10": 1.39, "HSE06-D3(BJ)": 1.36, "rev-vdW-DF2": 1.19, "RPBE": 0.43}, {"member": "Ga (monomer)", "note": "It lies at whichever site of one amorphous patch its own search chose, so a difference from another member can be that of their sites.", "r²SCAN+rVV10": 1.44, "HSE06-D3(BJ)": 1.32, "rev-vdW-DF2": 1.3, "RPBE": 1.21}, {"member": "In (monomer)", "note": "Its own record lists a doubt. A deeper minimum, in which a bond had already parted, isn't counted. It lies at whichever site of one amorphous patch its own search chose, so a difference from another member can be that of their sites.", "r²SCAN+rVV10": 1.82, "HSE06-D3(BJ)": 1.66, "rev-vdW-DF2": 1.52, "RPBE": 1.06}], "agreement": {"margin": 0.03, "all methods but RPBE": {"on_each_member's_sign": {"agree": 4, "disagree": 0}, "on_each_pair's_order": {"agree": 5, "disagree": 1}}, "all methods": {"on_each_member's_sign": {"agree": 4, "disagree": 0}, "on_each_pair's_order": {"agree": 4, "disagree": 2}}, "HSE06-D3(BJ) against r²SCAN+rVV10": {"on_each_member's_sign": {"agree": 4, "disagree": 0}, "on_each_pair's_order": {"agree": 5, "disagree": 1}, "mean_difference": -0.135, "mean_absolute_difference_as_percent_of_the_mean_size": 9.2, "mean_absolute_difference_in_changes_between_members_as_percent_of_their_mean_size": 33.5}, "rev-vdW-DF2 against r²SCAN+rVV10": {"on_each_member's_sign": {"agree": 4, "disagree": 0}, "on_each_pair's_order": {"agree": 6, "disagree": 0}, "mean_difference": -0.247, "mean_absolute_difference_as_percent_of_the_mean_size": 16.9, "mean_absolute_difference_in_changes_between_members_as_percent_of_their_mean_size": 38.2}, "RPBE against r²SCAN+rVV10": {"on_each_member's_sign": {"agree": 4, "disagree": 0}, "on_each_pair's_order": {"agree": 5, "disagree": 1}, "mean_difference": -0.767, "mean_absolute_difference_as_percent_of_the_mean_size": 52.5, "mean_absolute_difference_in_changes_between_members_as_percent_of_their_mean_size": 150.3}}}, {"quantity": "the saddle's energy from the gas, in eV", "methods_and_checks": ["Plane-wave PAW DFT on slabs in VASP 6.6.1, with no zero-point terms. A learned potential proposed the structures, r²SCAN+rVV10 converged them, and any other method is a single point on those. This sort of step missed our check against measurements. Against 4 measured apparent activation energies, of silanes with silica's OH and of water with Al–CH₃, with zero-point terms added, r²SCAN+rVV10 was off by 0.27 eV on average (31% of their mean size), and too low in 2. On the same structures the error was 0.26 eV (30%) in HSE06-D3(BJ), 0.28 eV (33%) in rev-vdW-DF2, 0.48 eV (56%) in RPBE. Of 5 differences over 0.3 eV between those cases, r²SCAN+rVV10 had the right sign in 3, and was off by 0.45 eV (55%) on average. One reference was measured in supercritical CO₂, and one is our slope through two measured rates. No barrier of a metal precursor, or on a nitride, was checked. As a rough test of energies, one molecule's ligand exchanges in r²SCAN+rVV10 released this share of a whole cycle's measured heat, which includes the film's condensation: 72% for Al₂O₃. These checks, and any counts of repeated searches, are from calculations in our DFT code, another code. On our DFT code's structures for 81 cases, VASP's barriers and energies differed from that code's by a mean 0.016 eV in r²SCAN+rVV10 (1.4% of their mean size), by 0.009 eV or less in HSE06-D3(BJ) and RPBE (under 1%), and by 0.031 eV in rev-vdW-DF2 (3%). In the 38 quickest of 64 cases that were repeated whole, r²SCAN+rVV10's values differed by a median 0.013 eV (1%). But three of those searches ended with another path or site, and had values up to fourfold, or 1.5 eV, apart. RPBE has no dispersion term, so can put a state that dispersion binds, as it does a large adsorbed molecule, far too high. The methods' agreement is therefore also counted without it."], "members": [{"member": "Al (monomer)", "note": "Its own record lists a doubt. It lies at whichever site of one amorphous patch its own search chose, so a difference from another member can be that of their sites. Its saddle is very loose, or another motion's.", "r²SCAN+rVV10": -2.02, "HSE06-D3(BJ)": -2.07, "rev-vdW-DF2": -1.82, "RPBE": -1.08}, {"member": "B", "note": "Only a part of the step has a saddle."}, {"member": "Ga (monomer)", "note": "It lies at whichever site of one amorphous patch its own search chose, so a difference from another member can be that of their sites.", "r²SCAN+rVV10": -1.07, "HSE06-D3(BJ)": -1.06, "rev-vdW-DF2": -0.86, "RPBE": 0.2}, {"member": "In (monomer)", "note": "Its own record lists a doubt. A deeper minimum, in which a bond had already parted, isn't counted. It lies at whichever site of one amorphous patch its own search chose, so a difference from another member can be that of their sites.", "r²SCAN+rVV10": -1.0, "HSE06-D3(BJ)": -0.93, "rev-vdW-DF2": -0.73, "RPBE": 0.42}], "agreement": {"margin": 0.03, "all methods but RPBE": {"on_each_member's_sign": {"agree": 3, "disagree": 0}, "on_each_pair's_order": {"agree": 3, "disagree": 0}}, "all methods": {"on_each_member's_sign": {"agree": 1, "disagree": 2}, "on_each_pair's_order": {"agree": 3, "disagree": 0}}, "HSE06-D3(BJ) against r²SCAN+rVV10": {"on_each_member's_sign": {"agree": 3, "disagree": 0}, "on_each_pair's_order": {"agree": 3, "disagree": 0}, "mean_difference": 0.01, "mean_absolute_difference_as_percent_of_the_mean_size": 3.2, "mean_absolute_difference_in_changes_between_members_as_percent_of_their_mean_size": 11.8}, "rev-vdW-DF2 against r²SCAN+rVV10": {"on_each_member's_sign": {"agree": 3, "disagree": 0}, "on_each_pair's_order": {"agree": 3, "disagree": 0}, "mean_difference": 0.227, "mean_absolute_difference_as_percent_of_the_mean_size": 16.6, "mean_absolute_difference_in_changes_between_members_as_percent_of_their_mean_size": 6.9}, "RPBE against r²SCAN+rVV10": {"on_each_member's_sign": {"agree": 1, "disagree": 2}, "on_each_pair's_order": {"agree": 3, "disagree": 0}, "mean_difference": 1.21, "mean_absolute_difference_as_percent_of_the_mean_size": 88.8, "mean_absolute_difference_in_changes_between_members_as_percent_of_their_mean_size": 47.1}}}, {"quantity": "the adsorption energy, in eV", "methods_and_checks": ["Plane-wave PAW DFT on slabs in VASP 6.6.1, with no zero-point terms. A learned potential proposed the structures, r²SCAN+rVV10 converged them, and any other method is a single point on those. This sort of step missed our check against measurements. Against 4 measured apparent activation energies, of silanes with silica's OH and of water with Al–CH₃, with zero-point terms added, r²SCAN+rVV10 was off by 0.27 eV on average (31% of their mean size), and too low in 2. On the same structures the error was 0.26 eV (30%) in HSE06-D3(BJ), 0.28 eV (33%) in rev-vdW-DF2, 0.48 eV (56%) in RPBE. Of 5 differences over 0.3 eV between those cases, r²SCAN+rVV10 had the right sign in 3, and was off by 0.45 eV (55%) on average. One reference was measured in supercritical CO₂, and one is our slope through two measured rates. No barrier of a metal precursor, or on a nitride, was checked. As a rough test of energies, one molecule's ligand exchanges in r²SCAN+rVV10 released this share of a whole cycle's measured heat, which includes the film's condensation: 72% for Al₂O₃. These checks, and any counts of repeated searches, are from calculations in our DFT code, another code. On our DFT code's structures for 81 cases, VASP's barriers and energies differed from that code's by a mean 0.016 eV in r²SCAN+rVV10 (1.4% of their mean size), by 0.009 eV or less in HSE06-D3(BJ) and RPBE (under 1%), and by 0.031 eV in rev-vdW-DF2 (3%). In the 38 quickest of 64 cases that were repeated whole, r²SCAN+rVV10's values differed by a median 0.013 eV (1%). But three of those searches ended with another path or site, and had values up to fourfold, or 1.5 eV, apart. RPBE has no dispersion term, so can put a state that dispersion binds, as it does a large adsorbed molecule, far too high. The methods' agreement is therefore also counted without it."], "members": [{"member": "Al (monomer)", "note": "Its own record lists a doubt. In its adsorbed state a bond of the surface's own has already changed. It lies at whichever site of one amorphous patch its own search chose, so a difference from another member can be that of their sites.", "r²SCAN+rVV10": -3.02, "HSE06-D3(BJ)": -2.89, "rev-vdW-DF2": -2.57, "RPBE": -1.16}, {"member": "B", "note": "Its own record lists a doubt. In its adsorbed state a bond of the surface's own has already changed. It lies at whichever site of one amorphous patch its own search chose, so a difference from another member can be that of their sites.", "r²SCAN+rVV10": -2.42, "HSE06-D3(BJ)": -2.44, "rev-vdW-DF2": -2.09, "RPBE": -0.56}, {"member": "Ga (monomer)", "note": "In its adsorbed state a bond of the surface's own has already changed. It lies at whichever site of one amorphous patch its own search chose, so a difference from another member can be that of their sites.", "r²SCAN+rVV10": -2.32, "HSE06-D3(BJ)": -2.24, "rev-vdW-DF2": -2.01, "RPBE": -1.0}, {"member": "In (monomer)", "note": "Its own record lists a doubt. A deeper minimum, in which a bond had already parted, isn't counted. It lies at whichever site of one amorphous patch its own search chose, so a difference from another member can be that of their sites.", "r²SCAN+rVV10": -2.44, "HSE06-D3(BJ)": -2.31, "rev-vdW-DF2": -1.98, "RPBE": -0.64}], "agreement": {"margin": 0.03, "all methods but RPBE": {"on_each_member's_sign": {"agree": 4, "disagree": 0}, "on_each_pair's_order": {"agree": 4, "disagree": 0, "too_close_to_tell": 2}}, "all methods": {"on_each_member's_sign": {"agree": 4, "disagree": 0}, "on_each_pair's_order": {"agree": 3, "disagree": 3}}, "HSE06-D3(BJ) against r²SCAN+rVV10": {"on_each_member's_sign": {"agree": 4, "disagree": 0}, "on_each_pair's_order": {"agree": 5, "disagree": 0, "too_close_to_tell": 1}, "mean_difference": 0.08, "mean_absolute_difference_as_percent_of_the_mean_size": 3.5, "mean_absolute_difference_in_changes_between_members_as_percent_of_their_mean_size": 23.6}, "rev-vdW-DF2 against r²SCAN+rVV10": {"on_each_member's_sign": {"agree": 4, "disagree": 0}, "on_each_pair's_order": {"agree": 4, "disagree": 0, "too_close_to_tell": 2}, "mean_difference": 0.388, "mean_absolute_difference_as_percent_of_the_mean_size": 15.2, "mean_absolute_difference_in_changes_between_members_as_percent_of_their_mean_size": 26.9}, "RPBE against r²SCAN+rVV10": {"on_each_member's_sign": {"agree": 4, "disagree": 0}, "on_each_pair's_order": {"agree": 3, "disagree": 2, "too_close_to_tell": 1}, "mean_difference": 1.71, "mean_absolute_difference_as_percent_of_the_mean_size": 67.1, "mean_absolute_difference_in_changes_between_members_as_percent_of_their_mean_size": 79.2}}}, {"quantity": "the reaction energy, in eV", "methods_and_checks": ["Plane-wave PAW DFT on slabs in VASP 6.6.1, with no zero-point terms. A learned potential proposed the structures, r²SCAN+rVV10 converged them, and any other method is a single point on those. This sort of step missed our check against measurements. Against 4 measured apparent activation energies, of silanes with silica's OH and of water with Al–CH₃, with zero-point terms added, r²SCAN+rVV10 was off by 0.27 eV on average (31% of their mean size), and too low in 2. On the same structures the error was 0.26 eV (30%) in HSE06-D3(BJ), 0.28 eV (33%) in rev-vdW-DF2, 0.48 eV (56%) in RPBE. Of 5 differences over 0.3 eV between those cases, r²SCAN+rVV10 had the right sign in 3, and was off by 0.45 eV (55%) on average. One reference was measured in supercritical CO₂, and one is our slope through two measured rates. No barrier of a metal precursor, or on a nitride, was checked. As a rough test of energies, one molecule's ligand exchanges in r²SCAN+rVV10 released this share of a whole cycle's measured heat, which includes the film's condensation: 72% for Al₂O₃. These checks, and any counts of repeated searches, are from calculations in our DFT code, another code. On our DFT code's structures for 81 cases, VASP's barriers and energies differed from that code's by a mean 0.016 eV in r²SCAN+rVV10 (1.4% of their mean size), by 0.009 eV or less in HSE06-D3(BJ) and RPBE (under 1%), and by 0.031 eV in rev-vdW-DF2 (3%). In the 38 quickest of 64 cases that were repeated whole, r²SCAN+rVV10's values differed by a median 0.013 eV (1%). But three of those searches ended with another path or site, and had values up to fourfold, or 1.5 eV, apart. RPBE has no dispersion term, so can put a state that dispersion binds, as it does a large adsorbed molecule, far too high. The methods' agreement is therefore also counted without it."], "members": [{"member": "Al (monomer)", "note": "Its own record lists a doubt. It lies at whichever site of one amorphous patch its own search chose, so a difference from another member can be that of their sites.", "r²SCAN+rVV10": -1.82, "HSE06-D3(BJ)": -1.92, "rev-vdW-DF2": -1.72, "RPBE": -1.41}, {"member": "B", "note": "Its own record lists a doubt. It lies at whichever site of one amorphous patch its own search chose, so a difference from another member can be that of their sites.", "r²SCAN+rVV10": -1.28, "HSE06-D3(BJ)": -1.35, "rev-vdW-DF2": -1.17, "RPBE": -0.64}, {"member": "Ga (monomer)", "note": "It lies at whichever site of one amorphous patch its own search chose, so a difference from another member can be that of their sites.", "r²SCAN+rVV10": -0.97, "HSE06-D3(BJ)": -1.01, "rev-vdW-DF2": -0.83, "RPBE": -0.31}, {"member": "In (monomer)", "note": "Its own record lists a doubt. A deeper minimum, in which a bond had already parted, isn't counted. It lies at whichever site of one amorphous patch its own search chose, so a difference from another member can be that of their sites.", "r²SCAN+rVV10": -0.9, "HSE06-D3(BJ)": -0.98, "rev-vdW-DF2": -0.79, "RPBE": -0.13}], "agreement": {"margin": 0.03, "all methods but RPBE": {"on_each_member's_sign": {"agree": 4, "disagree": 0}, "on_each_pair's_order": {"agree": 5, "disagree": 0, "too_close_to_tell": 1}}, "all methods": {"on_each_member's_sign": {"agree": 4, "disagree": 0}, "on_each_pair's_order": {"agree": 5, "disagree": 0, "too_close_to_tell": 1}}, "HSE06-D3(BJ) against r²SCAN+rVV10": {"on_each_member's_sign": {"agree": 4, "disagree": 0}, "on_each_pair's_order": {"agree": 5, "disagree": 0, "too_close_to_tell": 1}, "mean_difference": -0.0725, "mean_absolute_difference_as_percent_of_the_mean_size": 5.8, "mean_absolute_difference_in_changes_between_members_as_percent_of_their_mean_size": 6.2}, "rev-vdW-DF2 against r²SCAN+rVV10": {"on_each_member's_sign": {"agree": 4, "disagree": 0}, "on_each_pair's_order": {"agree": 6, "disagree": 0}, "mean_difference": 0.115, "mean_absolute_difference_as_percent_of_the_mean_size": 9.3, "mean_absolute_difference_in_changes_between_members_as_percent_of_their_mean_size": 3.9}, "RPBE against r²SCAN+rVV10": {"on_each_member's_sign": {"agree": 4, "disagree": 0}, "on_each_pair's_order": {"agree": 6, "disagree": 0}, "mean_difference": 0.62, "mean_absolute_difference_as_percent_of_the_mean_size": 49.9, "mean_absolute_difference_in_changes_between_members_as_percent_of_their_mean_size": 35.8}}}]}